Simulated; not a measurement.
{"formula": "SrBiVO5", "space_group": "P-1", "property": "Seebeck coefficient against doping and temperature", "of": {"carriers": "holes"}, "method": {"name": "Boltzmann equation at a constant relaxation time, on HSE06's bands with spin–orbit coupling, as our own script fitted them to its levels and r²SCAN's", "program": "The DFT code and BoltzTraP2 26.3.1", "known_error": "In our only tests with gaps over 1 eV in r²SCAN, on three oxides and TiCoSb, whose gaps reach 2.2 eV, it fell short of all 14 measured coefficients, typically by a third."}, "notes": ["BoltzTraP2 interpolated the bands from 296 k-points that symmetry leaves distinct, and misses further points near the edges by about 1 meV.", "Each mass is that of one parabolic band with as many holes and the same conductivity or Seebeck coefficient.", "The values without an axis are for grains of all orientations side by side. In so low a symmetry the axes are the conductivity's principal ones, which are found anew at each doping and temperature.", "While one sign of carrier conducts, the coefficient depends on how the relaxation time changes with energy, and not on its length. The second set of values has scattering in proportion to the density of states, which in doped crystals missed measurements by more, nearly always falling short, and sometimes had the wrong sign.", "The highest power factor is sought among the dopings of 10¹⁷ to 10²¹ per cm³ that give the coefficient the carriers' own sign, and leave the Fermi level within 0.5 eV of the gap.", "Doping only moves the Fermi level in the static crystal's bands, which is crude at 10²¹ per cm³. Phonon drag and polarons are left out, and whether the crystal can be so doped or so heated isn't calculated."], "structure": {"cell": {"a": 5.826, "b": 7.067, "c": 7.164, "alpha": 105.28, "beta": 111.26, "gamma": 99.52}, "sites": [["Sr", "2i", 0.1853, 0.1131, 0.326], ["Bi", "2i", 0.4112, 0.7475, 0.9697], ["V", "2i", 0.1801, 0.6568, 0.3711], ["O", "2i", 0.0464, 0.4059, 0.2026], ["O", "2i", 0.0482, 0.2255, 0.6301], ["O", "2i", 0.2596, 0.9976, 0.9698], ["O", "2i", 0.3714, 0.6718, 0.6255], ["O", "2i", 0.3863, 0.8029, 0.3047]], "relaxed_in": "r²SCAN", "starting_structure": "a calculated one from the Open Quantum Materials Database"}, "values": {"net_doping_per_cm3": [1e+18, 1e+19, 1e+20, 1e+21], "seebeck_coefficient_microvolt_per_K": {"300 K": [624, 427, 235, 82], "600 K": [710, 512, 315, 129], "900 K": [745, 547, 349, 152]}, "seebeck_coefficient_with_scattering_by_density_of_states_microvolt_per_K": {"300 K": [562, 365, 178, 54], "600 K": [662, 464, 270, 106], "900 K": [716, 517, 321, 138]}, "seebeck_coefficient_by_axis_microvolt_per_K": {"best conducting": {"300 K": [628, 431, 240, 88], "600 K": [717, 519, 322, 136], "900 K": [752, 553, 355, 158]}, "second": {"300 K": [623, 425, 234, 71], "600 K": [698, 500, 303, 109], "900 K": [729, 530, 332, 132]}, "third": {"300 K": [600, 402, 206, 47], "600 K": [670, 472, 275, 92], "900 K": [710, 512, 314, 124]}}, "conductivity_over_relaxation_time_1e18_per_ohm_m_s": {"300 K": [0.013, 0.13, 1.3, 11], "600 K": [0.011, 0.11, 1.1, 10], "900 K": [0.0099, 0.099, 0.98, 8.9]}, "conductivity_over_relaxation_time_by_axis_1e18_per_ohm_m_s": {"best conducting": {"300 K": [0.028, 0.28, 2.7, 25], "600 K": [0.025, 0.25, 2.5, 23], "900 K": [0.023, 0.23, 2.2, 21]}, "second": {"300 K": [0.0075, 0.075, 0.74, 6.2], "600 K": [0.0062, 0.062, 0.61, 5.1], "900 K": [0.0051, 0.051, 0.5, 4.2]}, "third": {"300 K": [0.0042, 0.042, 0.39, 2.1], "600 K": [0.0027, 0.027, 0.26, 1.8], "900 K": [0.002, 0.02, 0.19, 1.5]}}, "fermi_level_below_the_valence_band_top_eV": {"300 K": [-0.12, -0.06, 0.0, 0.11], "600 K": [-0.3, -0.19, -0.06, 0.09], "900 K": [-0.51, -0.33, -0.15, 0.07]}, "conductivity_mass_in_electron_masses": {"300 K": [2.1, 2.2, 2.2, 2.6], "600 K": [2.5, 2.5, 2.5, 2.8], "900 K": [2.9, 2.9, 2.9, 3.2]}, "seebeck_mass_in_electron_masses": {"300 K": [2.8, 2.8, 2.8, 2.9], "600 K": [2.7, 2.7, 2.7, 2.5], "900 K": [2.3, 2.3, 2.3, 2.1]}, "highest_power_factor_over_relaxation_time_1e10_W_per_m_K2_s": {"300 K": 8.9, "600 K": 18, "900 K": 21}, "doping_at_that_power_factor_per_cm3": {"300 K": 4e+20, "600 K": 6e+20, "900 K": 7e+20}, "seebeck_coefficient_at_that_power_factor_microvolt_per_K": {"300 K": 138, "600 K": 171, "900 K": 185}, "gap_of_these_bands_eV": 3.9}, "ground_state": {"method": "r²SCAN", "program": "dft", "energy_above_hull_meV_per_atom": 0, "magnetic_order": "none"}, "notes_on_the_results": {"notes": ["The bands are r²SCAN's, corrected by a fit to HSE06's own levels at 40 k-points. Near the edges the fit misses a point that is left out of it by about 3 meV, on average.", "The bands have a gap of 3.90 eV, against a gap of 3.09 eV in r²SCAN with spin–orbit coupling.", "Within 0.3 eV of their top, the valence bands have maxima at the zone-boundary point k = (0.5, 0, 0) (one valley). Here k is in the reciprocal axes of the conventional cell. Valleys with a barrier of under 15 meV between them count as one.", "The remaining notes are on the crystal's structure and ground state.", "Without spin–orbit coupling, a wide gap in r²SCAN of an oxide of Bi is typically within about 10% of the measured edge of absorption."]}, "run_times": {"this_property": ["r²SCAN+SOC single point with band energies, 6 runs (16 atoms, 36 k-points): from 16 s (bands at 10 k-points) to 60 s (bands at 91 k-points) on 16 vCPUs (AMD EPYC), summing to 3.6 min.", "Gaussian-process model of a hybrid's correction to the bands, 3 runs: 2 to 3 s each on 4 vCPUs (Intel Xeon), summing to 7 s.", "HSE06+SOC single point with band energies, 2 runs (16 atoms, 18 k-points, light settings): 2.3 min (bands at 12 k-points) and 2.5 min (bands at 18 k-points) on 16 vCPUs (AMD EPYC).", "BoltzTraP2, band interpolation and Boltzmann transport (16 atoms, 9 bands, 296 irreducible k-points): 5 s on 4 vCPUs (Intel Xeon).", "BoltzTraP2, band interpolation and search for valleys (16 atoms, 9 bands, 296 irreducible k-points): 2 s on 4 vCPUs (Intel Xeon).", "Together these used 2.3 vCPU-hours."]}}